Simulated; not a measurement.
{"formula": "Pt3Zn", "space_group": "I4/mmm", "property": "Bader charges", "method": {"name": "r²SCAN, with Bader's analysis of the density", "program": "our DFT code", "known_error": "In our tests on over 100 crystals, our DFT code's and VASP's mean charges of an element differed by 0.01 e in the median, and by about 0.3 e at most, in perchlorates, where our DFT code's match a calculation with all the electrons."}, "notes": ["Sites are numbered by element in the order of the structure's list, and are given only where an element's atoms differ by 0.05 e or more.", "A Bader charge is not an oxidation state: in a salt it's usually smaller, and in an alloy it also counts how the atoms share the space.", "Our own script averages the atoms' charges, and gives any maximum of the density on a bond between two like atoms of a non-metal or metalloid to those atoms.", "Electrons between the atoms, as in an electride, count as an atom's unless the density has a maximum there.", "The values leave out spin–orbit coupling."], "values": {"mean_charges_e": {"Pt": -0.26, "Zn": 0.79}, "charges_of_unlike_sites_e": {"Pt1": -0.26, "Pt2": -0.29, "Pt3": -0.24}, "mean_basin_volumes_Å3": {"Pt": 16.5, "Zn": 9.8}}, "structure": {"cell": {"a": 3.935, "c": 15.284}, "sites": [["Pt", "4c", 0, 0.5, 0], ["Pt", "4d", 0, 0.5, 0.25], ["Pt", "4e", 0, 0, 0.1243], ["Zn", "4e", 0, 0, 0.376]], "relaxed_in": "r²SCAN", "starting_structure": "a calculated one from the Alexandria database"}, "ground_state": {"method": "r²SCAN", "program": "our DFT code", "energy_above_hull_meV_per_atom": 0, "magnetic_order": "none"}, "run_times": {"this_property": ["Our DFT code, r²SCAN single point with Bader charges (8 atoms, 800 k-points): 22 s on 4 vCPUs (AMD EPYC)."]}}